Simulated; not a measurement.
{"material": "amorphous B₀.₇Sc₀.₃O₁.₅ on AlGaAs₂", "family": "amorphous insulators on silicon, germanium and other cubic channels", "design": {"channel": "AlGaAs2", "host": "B", "guest": "Sc", "share": 0.3, "nitrogen": 0}, "what": "one cell of amorphous B₀.₇Sc₀.₃O₁.₅", "formula": "Sc15B35O75", "method": "Quenched from the melt with the learned potential PET-MAD, which also gave the vibrations, and relaxed with its cell in r²SCAN (our DFT code). The gap with vibrations is from one snapshot, so its difference from the gap at rest is noisy. A gap is at Γ. It passes over one filled level for every 20 anions, and up to as many empty ones that are spread over fewer than ten atoms. The optical permittivity is from r²SCAN in VASP.", "check_against_measurements": {"summary": "This method failed its check, against internal photoemission from one group on 12 channels and photoemission from seven groups on silicon. Between channels, a change in the insulator's conduction edge over the channel's valence edge was 0.68 eV off (root mean square), where 0.5 was allowed and predicting no change gives 0.70. A change of insulator was 0.69 eV off for electrons, against 0.64, and 0.87 for holes, against 0.92. Without silica, both were about twice as far off as predicting no change. Against internal photoemission, the conduction edges of insulators other than silica lay 0.5 eV too low on silicon, on average, and 0.5 eV too high on germanium. Barriers for holes were 0.7 eV too high on average, and Al₂O₃'s and HfO₂'s on silicon 0.9 to 2.3 eV too high. Nine of the alloy channels weren't compared, SiGe among them. The channel's gap, which the barrier for electrons subtracts, is unchecked, as are the density, the permittivity and the bonds.", "properties": {}}, "caveats": ["By our own rule, a cell is partly crystallised if its cations' strongest Bragg peak is over half a perfect crystal's. Glassy ones have 0.15 to 0.4 of it, and some lie between.", "The hybrid's gaps of these glasses can miss those of real films by about 2 eV either way. Silica's is 9.9 eV against a measured 8.9 (Afanas'ev and Stesmans, 2000)."], "quench_ps": 14.7, "partly_crystallised": false, "density_g_cm3": 2.249, "optical_permittivity_zz": 2.561, "gap_ev": {"r2scan": 5.087, "hse06": 6.453, "dielectric_dependent_pbe0": 8.784, "dielectric_dependent_pbe0_with_vibrations": 8.389}, "cations": {"B": {"anions_around": 3.0, "median_bond_angstrom": 1.369}, "Sc": {"anions_around": 5.8, "median_bond_angstrom": 2.1}}, "largest_force_left_ev_angstrom": 0.048, "structure_from_learned_potential": {"lattice_angstrom": [[11.916, 0.0, 0.0], [0.0, 11.916, 0.0], [0.0, 0.0, 11.916]], "sites_fractional": [["Sc", 0.0765, 0.7577, 0.2388], ["O", 0.327, 0.094, 0.4725], ["O", 0.986, 0.6936, 0.0762], ["O", 0.0776, 0.3426, 0.9414], ["O", 0.3584, 0.6877, 0.3347], ["O", 0.9761, 0.6166, 0.2754], ["O", 0.9124, 0.4262, 0.8827], ["Sc", 0.0389, 0.7637, 0.5039], ["O", 0.4208, 0.6905, 0.145], ["O", 0.1462, 0.0093, 0.4982], ["O", 0.157, 0.7399, 0.6366], ["O", 0.1028, 0.8886, 0.1157], ["O", 0.1065, 0.4461, 0.6775], ["O", 0.2838, 0.3799, 0.3587], ["B", 0.6343, 0.8312, 0.6149], ["O", 0.3727, 0.5761, 0.9125], ["B", 0.4093, 0.1545, 0.534], ["B", 0.9206, 0.2001, 0.5531], ["Sc", 0.8725, 0.573, 0.1366], ["Sc", 0.2486, 0.6218, 0.0182], ["O", 0.7085, 0.1178, 0.0337], ["B", 0.4142, 0.7875, 0.0797], ["Sc", 0.1483, 0.3546, 0.1066], ["B", 0.4553, 0.9807, 0.1197], ["B", 0.9582, 0.5613, 0.3748], ["Sc", 0.4963, 0.6481, 0.4588], ["B", 0.2686, 0.3029, 0.7962], ["O", 0.5954, 0.572, 0.3035], ["O", 0.0552, 0.9634, 0.672], ["B", 0.7751, 0.2072, 0.0103], ["B", 0.2595, 0.6772, 0.4151], ["B", 0.6614, 0.6677, 0.2761], ["O", 0.7064, 0.4408, 0.2002], ["O", 0.9356, 0.7807, 0.6428], ["Sc", 0.5247, 0.3882, 0.5318], ["Sc", 0.1607, 0.0607, 0.7836], ["B", 0.7194, 0.1907, 0.4873], ["O", 0.7451, 0.8378, 0.6434], ["O", 0.4065, 0.4961, 0.4631], ["O", 0.722, 0.4611, 0.8236], ["B", 0.451, 0.609, 0.851], ["O", 0.1094, 0.3288, 0.4404], ["B", 0.1833, 0.3222, 0.357], ["O", 0.417, 0.2652, 0.5261], ["Sc", 0.3084, 0.1597, 0.2251], ["O", 0.2755, 0.2283, 0.0743], ["B", 0.6648, 0.8631, 0.3442], ["O", 0.5314, 0.6452, 0.7939], ["O", 0.1818, 0.2395, 0.7574], ["O", 0.9872, 0.1097, 0.558], ["B", 0.9865, 0.4054, 0.9733], ["B", 0.2468, 0.6732, 0.613], ["O", 0.5825, 0.7333, 0.5846], ["B", 0.2163, 0.4757, 0.698], ["B", 0.019, 0.7014, 0.9635], ["O", 0.1555, 0.9092, 0.8645], ["O", 0.2914, 0.4056, 0.7513], ["O", 0.2634, 0.0478, 0.6558], ["O", 0.7968, 0.5511, 0.9866], ["B", 0.6256, 0.465, 0.2804], ["O", 0.5335, 0.0626, 0.1069], ["O", 0.9945, 0.6053, 0.4783], ["B", 0.8085, 0.482, 0.9014], ["B", 0.6671, 0.2026, 0.6805], ["O", 0.4889, 0.8719, 0.1026], ["O", 0.9707, 0.8377, 0.3635], ["O", 0.831, 0.1881, 0.4781], ["O", 0.5667, 0.3766, 0.3305], ["B", 0.648, 0.0615, 0.3291], ["B", 0.9312, 0.1169, 0.904], ["O", 0.0015, 0.1433, 0.8171], ["O", 0.8762, 0.8797, 0.1947], ["O", 0.7605, 0.3113, 0.0607], ["O", 0.3297, 0.27, 0.8884], ["O", 0.9793, 0.4374, 0.0819], ["Sc", 0.0125, 0.4284, 0.5213], ["O", 0.5685, 0.9249, 0.6112], ["O", 0.1699, 0.2565, 0.2607], ["B", 0.2478, 0.0463, 0.5447], ["O", 0.7943, 0.6455, 0.6781], ["B", 0.6422, 0.0922, 0.1231], ["O", 0.6494, 0.1312, 0.42], ["O", 0.2232, 0.5594, 0.4139], ["Sc", 0.2258, 0.933, 0.0128], ["O", 0.9588, 0.7789, 0.9021], ["O", 0.2542, 0.0891, 0.9341], ["O", 0.3192, 0.7012, 0.5248], ["Sc", 0.949, 0.8851, 0.0471], ["O", 0.9384, 0.2958, 0.6148], ["B", 0.8246, 0.7515, 0.6552], ["O", 0.4816, 0.099, 0.6043], ["O", 0.5856, 0.2905, 0.1526], ["B", 0.304, 0.4783, 0.4145], ["O", 0.9156, 0.4569, 0.3833], ["O", 0.7508, 0.6664, 0.214], ["B", 0.6849, 0.3456, 0.1366], ["O", 0.6599, 0.0888, 0.6862], ["O", 0.7754, 0.871, 0.3676], ["O", 0.2664, 0.5756, 0.6691], ["O", 0.667, 0.254, 0.5729], ["O", 0.9343, 0.0215, 0.9621], ["O", 0.227, 0.6932, 0.1821], ["O", 0.1685, 0.7495, 0.3899], ["O", 0.4494, 0.2197, 0.2774], ["B", 0.0603, 0.0243, 0.5762], ["B", 0.57, 0.0358, 0.6321], ["O", 0.6833, 0.2677, 0.7726], ["B", 0.333, 0.689, 0.2233], ["B", 0.8744, 0.8633, 0.306], ["O", 0.3456, 0.0078, 0.1437], ["B", 0.6607, 0.3813, 0.7665], ["O", 0.6884, 0.0984, 0.2291], ["O", 0.5993, 0.9569, 0.3389], ["O", 0.2322, 0.4812, 0.0943], ["Sc", 0.6419, 0.5898, 0.6731], ["O", 0.5801, 0.4211, 0.6978], ["O", 0.6053, 0.5362, 0.5187], ["Sc", 0.0283, 0.309, 0.7729], ["Sc", 0.0615, 0.8144, 0.7635], ["B", 0.2886, 0.1934, 0.9647], ["O", 0.6125, 0.7585, 0.3347], ["O", 0.1131, 0.6548, 0.9202], ["B", 0.5293, 0.2921, 0.2547], ["O", 0.3306, 0.7979, 0.0042], ["O", 0.8592, 0.204, 0.935]]}, "structure_after_r2scan": {"lattice_angstrom": [[11.712, 0.001, -0.346], [0.001, 12.393, 0.035], [-0.346, 0.035, 11.468]], "sites_fractional": [["Sc", 0.07, 0.7591, 0.2379], ["O", 0.3206, 0.1181, 0.4378], ["O", 0.9626, 0.7081, 0.0692], ["O", 0.086, 0.3458, 0.9612], ["O", 0.3576, 0.7015, 0.3312], ["O", 0.9722, 0.6227, 0.2752], ["O", 0.9142, 0.4136, 0.8888], ["Sc", 0.0386, 0.7691, 0.5111], ["O", 0.4053, 0.7142, 0.1308], ["O", 0.139, 0.0365, 0.4585], ["O", 0.1692, 0.7374, 0.6495], ["O", 0.0855, 0.8881, 0.1247], ["O", 0.1073, 0.4554, 0.6981], ["O", 0.2491, 0.4108, 0.307], ["B", 0.6316, 0.8039, 0.6345], ["O", 0.3551, 0.6525, 0.8788], ["B", 0.4279, 0.1361, 0.5044], ["B", 0.9573, 0.1923, 0.5692], ["Sc", 0.8674, 0.58, 0.1284], ["Sc", 0.2379, 0.6507, 0.002], ["O", 0.7098, 0.1141, 0.0495], ["B", 0.3881, 0.8149, 0.0736], ["Sc", 0.1774, 0.3842, 0.1195], ["B", 0.4401, 0.9959, 0.1191], ["B", 0.966, 0.5652, 0.3768], ["Sc", 0.4922, 0.6433, 0.4574], ["B", 0.2818, 0.3185, 0.8142], ["O", 0.5855, 0.5671, 0.287], ["O", 0.0485, 0.9229, 0.5986], ["B", 0.7788, 0.1976, 0.0224], ["B", 0.2587, 0.6879, 0.4121], ["B", 0.651, 0.6609, 0.266], ["O", 0.6988, 0.4384, 0.1878], ["O", 0.9377, 0.7552, 0.659], ["Sc", 0.5099, 0.3873, 0.5067], ["Sc", 0.1696, 0.0908, 0.7683], ["B", 0.7648, 0.1415, 0.5115], ["O", 0.7454, 0.8083, 0.6669], ["O", 0.3899, 0.4916, 0.4403], ["O", 0.7221, 0.429, 0.8132], ["B", 0.4477, 0.6177, 0.8451], ["O", 0.1428, 0.3468, 0.4631], ["B", 0.1779, 0.3302, 0.3561], ["O", 0.4675, 0.2345, 0.5246], ["Sc", 0.297, 0.158, 0.2466], ["O", 0.2725, 0.2395, 0.0903], ["B", 0.6617, 0.8432, 0.346], ["O", 0.5431, 0.5898, 0.8132], ["O", 0.1949, 0.259, 0.7623], ["O", 0.0345, 0.114, 0.6073], ["B", 0.994, 0.4081, 0.9866], ["B", 0.2517, 0.6698, 0.6175], ["O", 0.5775, 0.7089, 0.6038], ["B", 0.2207, 0.4821, 0.712], ["B", 0.9966, 0.7374, 0.9606], ["O", 0.1454, 0.9443, 0.8414], ["O", 0.3005, 0.4213, 0.7765], ["O", 0.2609, 0.0702, 0.6273], ["O", 0.7894, 0.5367, 0.9751], ["B", 0.6184, 0.465, 0.2658], ["O", 0.5235, 0.0714, 0.108], ["O", 0.003, 0.6054, 0.4854], ["B", 0.806, 0.4624, 0.8969], ["B", 0.6581, 0.1686, 0.6953], ["O", 0.4696, 0.8917, 0.095], ["O", 0.9695, 0.8371, 0.3577], ["O", 0.8749, 0.1586, 0.4851], ["O", 0.5617, 0.3808, 0.3202], ["B", 0.6614, 0.0357, 0.3432], ["B", 0.9636, 0.1296, 0.9292], ["O", 0.0141, 0.1581, 0.8299], ["O", 0.8453, 0.9011, 0.2003], ["O", 0.7647, 0.302, 0.0639], ["O", 0.345, 0.2804, 0.909], ["O", 0.9914, 0.4548, 0.0913], ["Sc", 0.0226, 0.4333, 0.5272], ["O", 0.5678, 0.8956, 0.6262], ["O", 0.1578, 0.249, 0.2792], ["B", 0.2403, 0.0736, 0.5113], ["O", 0.7979, 0.6207, 0.6876], ["B", 0.6341, 0.0954, 0.1351], ["O", 0.6966, 0.0691, 0.4519], ["O", 0.2142, 0.5786, 0.3904], ["Sc", 0.1889, 0.9672, 0.0128], ["O", 0.9452, 0.8256, 0.9059], ["O", 0.2534, 0.1099, 0.9362], ["O", 0.3237, 0.6957, 0.5272], ["Sc", 0.9313, 0.9157, 0.0592], ["O", 0.9611, 0.2936, 0.6152], ["B", 0.827, 0.7247, 0.6716], ["O", 0.4793, 0.0407, 0.5355], ["O", 0.5865, 0.2823, 0.1481], ["B", 0.285, 0.4951, 0.3827], ["O", 0.9302, 0.4602, 0.3787], ["O", 0.7391, 0.664, 0.2026], ["B", 0.6843, 0.3397, 0.1322], ["O", 0.6075, 0.071, 0.7035], ["O", 0.774, 0.84, 0.3805], ["O", 0.2696, 0.5687, 0.6613], ["O", 0.7251, 0.1957, 0.6047], ["O", 0.0059, 0.0522, 0.0039], ["O", 0.2148, 0.6933, 0.176], ["O", 0.1689, 0.7622, 0.3948], ["O", 0.445, 0.2277, 0.2782], ["B", 0.0691, 0.0178, 0.5505], ["B", 0.5554, 0.004, 0.621], ["O", 0.6567, 0.2431, 0.7839], ["B", 0.3251, 0.7015, 0.2154], ["B", 0.8635, 0.8618, 0.3097], ["O", 0.3312, 0.0222, 0.1482], ["B", 0.6527, 0.3513, 0.7585], ["O", 0.6782, 0.0994, 0.2494], ["O", 0.6049, 0.9378, 0.3297], ["O", 0.2468, 0.5039, 0.0562], ["Sc", 0.6453, 0.5598, 0.6781], ["O", 0.5807, 0.3936, 0.6744], ["O", 0.5978, 0.5266, 0.5106], ["Sc", 0.0368, 0.3188, 0.7849], ["Sc", 0.0652, 0.8194, 0.7668], ["B", 0.2917, 0.2064, 0.9793], ["O", 0.604, 0.7445, 0.3325], ["O", 0.0894, 0.6958, 0.9078], ["B", 0.5264, 0.2918, 0.2476], ["O", 0.2908, 0.8304, 0.0087], ["O", 0.8654, 0.1861, 0.9515]]}, "run_times": ["r²SCAN and HSE06 on the channel's crystal in our DFT code (8 atoms): 41 s on 16 vCPUs (AMD EPYC).", "melt, quench and vibrations of the glass with PET-MAD, 6 runs (125 atoms): 2,438 to 2,941 s each on 4 vCPUs (AMD EPYC).", "r²SCAN relaxation of the glass in our DFT code, 6 runs (125 atoms): 363 to 1,267 s each on 16 vCPUs (AMD EPYC, Intel Xeon).", "levels of the glass in our DFT code, once with HSE06 and twice with dielectric-dependent PBE0, 6 runs (125 atoms): 294 to 540 s each on 16 vCPUs (AMD EPYC).", "melt and quench of the insulator on the channel with PET-MAD, 10 runs (250 atoms): 692 to 1,489 s each on 16 vCPUs (AMD EPYC, Intel Xeon).", "r²SCAN relaxation of the stack in our DFT code, 10 runs (250 atoms): 233 to 626 s each on 16 vCPUs (AMD EPYC, Intel Xeon)."]}